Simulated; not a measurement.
{"fragment": "Ru(dmbd)", "formula": "RuC6H10", "abbreviations": {"dmbd": "2,3-dimethylbutadiene, C6H10"}, "face": "RuAl(100)", "about": "Part of a network of reactions for the thermal atomic layer deposition of RuAl on itself. The slab was cut from the crystal at rev-vdW-DF2's lattice (a = 2.993 Å), and is 8.8 Å thick, with its lowest 57% of atoms held and Al outermost. In rev-vdW-DF2 it had the lowest surface energy of 8 endings of 5 low-index faces that aren't polar, each in its smallest cell, at chemical potentials midway between those of the film's equilibria with its two neighbouring solids. In rev-vdW-DF2's tests of this slab with Cl, CO and an adatom, a finer k-mesh than the energies' moved an energy of adsorption by up to 0.02 eV (0.9%), a wider cell (where the site was the same) by 0.02 eV (0.9%), and more held layers by 0.02 eV (1.2%), where the percentages are of those energies' mean size.", "method": "Plane-wave PAW DFT. rev-vdW-DF2 made the structures and vibrations, from starts that learned potentials proposed, and r²SCAN+rVV10, optB88-vdW and RPBE are single points on those structures. optB88-vdW is close kin to rev-vdW-DF2, so their agreement shows little, and RPBE has no dispersion, so it binds large fragments too weakly. A star marks what is adsorbed. Each fragment is alone in its cell on a clean face, where a film that grows is crowded and rough. Energies are electronic, with no zero-point energy unless they say so. The slab is Al48Ru36, with its lowest 48 atoms held, in a cell of 1.07 nm² by 27.5 Å, with a dipole correction. Its k-mesh is 2×2 shifted for structures and 3×3 for energies, which are extrapolated from a Gaussian smearing of 0.2 eV. Each energy had a search for lower electronic states. rev-vdW-DF2's also tested for a magnet, and the other methods have spin only where it found one. Free molecules and solids were relaxed in rev-vdW-DF2 too, in cells and meshes of their own, and each method has one cutoff for them and the slab. Atoms count as bonded within 1.22 times the sum of their covalent radii plus 0.1 Å, and hollows of different stacking aren't told apart. Wavenumbers are with the slab held still, so by the reduced mass the stretch of a bond to one of its atoms is too low, by up to about half where that atom is much the lighter.", "search": "The learned potential PET-MAD relaxed 112 starts, which were made by docking it at random sites. It then tried 96 changes to the lowest. Another learned potential relaxed 144 more starts. DFT relaxed 5 of the proposed structures.", "known_errors": ["Against 9 binding energies of H, O and small molecules on Ru, Rh and Ir, derived from measurements, the mean absolute error was 0.33 eV (29% of the mean size) in rev-vdW-DF2, 0.49 (43%) in r²SCAN+rVV10, 0.33 (29%) in optB88-vdW and 0.29 (25%) in RPBE. In rev-vdW-DF2, all of them were too strong. RPBE's error is mostly that of NH₃ and two alkanes, which it binds too weakly or not at all. In rev-vdW-DF2, 7 differences between them of over 0.2 eV (0.61 on average) were 25% off, and 100% had the right sign. So rev-vdW-DF2 missed our pass mark (0.2 eV and 25%, with differences under 50% off and 85% right in sign). Trends between faces are barely tested. No measured case had a halogen, a precursor or a large ligand, or was on Mo or a compound.", "In all 26 whole reactions that were checked against tabulated enthalpies (of metal halides, carbonyls and RuO₄), all four methods put the way from the gaseous precursor to the film too far uphill, by a mean 1.6 to 1.9 eV a molecule (47% to 57% of the mean size). Their spread doesn't show this error, and how it's shared among the steps is unknown.", "A random 75 early fragments were searched again, about three times as hard and from another seed. In rev-vdW-DF2 that found a state over 0.1 eV lower (3% of a mean formation energy) in 6 of them, by at most 0.8 eV. The larger ones among them had had about 50 to 65 starts on PET-MAD, where later ones have 112."], "first_starts_that_became_something_else_on_PET-MAD": {"RuH(CH3C(CH)C(CH2)CH3)*": 2}, "formation_energy_eV": {"reaction": "Ru(solid) + 6 CH4(g) → Ru(dmbd)* + 7 H2(g)", "rev-vdW-DF2": 4.63, "r²SCAN+rVV10": 5.35, "optB88-vdW": 4.5, "RPBE": 6.06, "range": "1.56 eV, 30% of their mean size (0.85 eV without RPBE)", "signs": "agree"}, "in_rev-vdW-DF2": {"bonded": "Ru to 4 Al and 1 Ru", "bonds_to_the_slab_Å": {"Ru1–Al(s)": [2.42, 2.52, 2.54, 2.64], "Ru1–Ru(s)": [2.83]}, "own_bonds_Å": {"Ru1–C2": 2.21, "Ru1–C5": 2.18, "C2–C5": 1.43, "C5–C6": 1.51, "Ru1–C10": 2.18, "C5–C10": 1.44, "Ru1–C11": 2.21, "C10–C11": 1.43, "C10–C14": 1.51}, "bader_charge_e": -1.56, "bader_charges_e": {"Ru1": -1.18, "C2": -0.15, "C5": -0.07, "C6": 0.04, "C10": -0.07, "C11": -0.15, "C14": 0.04}, "work_function_eV": {"clean": 3.36, "with_it": 3.45}, "d_band_centre_of_the_bonded_atoms_when_clean_eV": -1.24, "largest_move_of_a_slab_atom_Å": 0.12, "wavenumbers_cm-1": "42 43 50 106 125 146 158 167 195 234 308 349 366 416 430 469 474 562 705 722 734 886 892 894 968 973 983 1006 1009 1166 1256 1322 1357 1361 1386 1415 1423 1440 1447 1454 1461 2919 2921 2978 2982 2999 3003 3007 3013 3066 3068", "structure_Å": "Ru1 0.00 0.00 1.48; C2 1.20 0.86 3.12; H3 0.62 1.72 3.47; H4 2.27 1.07 3.04; C5 0.83 -0.48 3.44; C6 1.88 -1.52 3.72; H7 2.00 -1.65 4.81; H8 1.63 -2.50 3.29; H9 2.84 -1.21 3.31; C10 -0.58 -0.79 3.43; C11 -1.49 0.26 3.09; H12 -1.35 1.28 3.45; H13 -2.55 -0.02 3.00; C14 -1.09 -2.19 3.69; H15 -0.43 -2.97 3.28; H16 -1.17 -2.37 4.78; H17 -2.09 -2.32 3.26; Ru(s) -0.02 0.20 -1.34; Al(s) 0.41 -1.94 0.08; Al(s) -0.42 2.21 0.09; Al(s) 2.02 0.67 0.10; Al(s) -2.10 -0.16 0.10"}, "run_times": ["a search for a fragment's poses with the learned potential PET-MAD (101 atoms): 753 s on 16 vCPUs (AMD EPYC).", "relaxations with a learned potential, and not DFT (101 atoms): 29 s on one shared H100.", "rev-vdW-DF2 relaxation of a slab, 6 runs (84 to 101 atoms): 28 to 592 s each on 16 vCPUs (AMD EPYC).", "rev-vdW-DF2 single point on a slab, with a search for lower electronic states, 3 runs (84 to 101 atoms): 16 to 321 s each on 16 vCPUs (AMD EPYC).", "r²SCAN+rVV10 single point on a slab, with a search for lower electronic states, 2 runs (84 to 101 atoms): 105 to 171 s each on 16 vCPUs (AMD EPYC).", "optB88-vdW single point on a slab, with a search for lower electronic states, 2 runs (84 to 101 atoms): 30 to 73 s each on 16 vCPUs (AMD EPYC).", "RPBE single point on a slab, with a search for lower electronic states, 2 runs (84 to 101 atoms): 25 to 47 s each on 16 vCPUs (AMD EPYC).", "rev-vdW-DF2 force constants of an adsorbate by finite differences in the DFT code, 3 runs (101 atoms): 512 to 594 s each on 16 vCPUs (AMD EPYC)."]}